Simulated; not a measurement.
{"step": "Ru(EtCp)(dmpd)* → Ru(dmpd)* + (EtCp)*", "covered_by": "H*, 20 in the cell, or 11.8 a nm²", "abbreviations": {"dmpd": "2,4-dimethylpentadienyl, C7H11", "EtCp": "ethylcyclopentadienyl, C7H9"}, "face": "Ru(10-15)", "about": "Part of a network of reactions for the thermal atomic layer deposition of Ru on itself. The slab was cut from the crystal at rev-vdW-DF2's lattice (a = 2.711, c = 4.276 Å), and is 7.2 Å thick, with its lowest 50% of atoms held. It has narrow (0001) terraces, between steps of both close-packed sorts. In rev-vdW-DF2's tests of this slab with Cl, CO and an adatom, a finer k-mesh than the energies' moved an energy of adsorption by up to 0.01 eV (0.6%), a wider cell (where the site was the same) by 0.01 eV (0.6%), and more held layers by 0.13 eV (7.0%), where the percentages are of those energies' mean size.", "method": "Plane-wave PAW DFT in our DFT code. rev-vdW-DF2 made the structures and vibrations, from starts that learned potentials proposed, and r²SCAN+rVV10, optB88-vdW and RPBE are single points on those structures. optB88-vdW is close kin to rev-vdW-DF2, so their agreement shows little. RPBE has no dispersion, so it binds large fragments too weakly, to the slab and to each other. A star marks what is adsorbed. Energies are electronic, with no zero-point energy unless they say so. PET-MAD ran with D3 dispersion. The slab is Ru100, with its lowest 50 atoms held, in a cell of 1.69 nm² by 25 Å, with a dipole correction. Its k-mesh is 2×2 shifted for structures and 2×2 shifted for energies, which are extrapolated from a Gaussian smearing of 0.2 eV. Each energy had a search for lower electronic states. rev-vdW-DF2's also tested for a magnet, and the other methods have spin only where it found one. In a bond or a structure the slab's atoms are marked (s) and the layer's (l), and z is from the slab's highest atom under the layer alone. Atoms count as bonded within 1.22 times the sum of their covalent radii plus 0.1 Å, and hollows of different stacking aren't told apart. Wavenumbers are with the slab held still, so by the reduced mass the stretch of a bond to one of its atoms is too low, by up to about half where that atom is much the lighter. The layer is held still too, so the stretch of a heavy atom's bond to one of its light atoms can be several times too low. The layer's copies are spectators, and whatever the equation names is added to them. Every structure has that same count, which stay whole on the slab but are arranged anew, and its energy is taken against the layer alone, as its own search arranged it, which needn't be the lowest way. What is added can squeeze the spectators into the rest of a small cell, which can cost more than on a wide face at this coverage. Only a metal atom that is added, bare or in a complex, may bond to spectators, and not if one of its ligands is their like. Any other bond to one counts as another species, and so as another step. Whether such a layer would form, or last at a process's temperature, isn't tested here. Each reactant and product is at its lowest found, in a cell of its own with the whole layer. But Ru(EtCp)(dmpd)* was sought by landing the free molecule, so a lower form may lie behind a barrier. A path may pass through such a form, and the values still count from the given one.", "the_layer_alone_in_rev-vdW-DF2": {"copies_by_their_bonds": {"H to 3 Ru": 10, "H to 2 Ru": 10}}, "search": "The learned potential PET-MAD began 32 scans, tried tops in 96 further arrangements of the spectators, and refined the lowest. Another search began from a low pose of Ru(EtCp)(dmpd)* that DFT had relaxed. DFT tried only the lowest few paths, and a lower one may exist. Moves between sites, of the spectators too, are taken to be faster than the step.", "known_errors": ["Against 15 barriers of small molecules on Ru, Rh, Ir and NiAl, derived from measurements (three are those of functionals that match molecular beams, one of them RPBE), the mean absolute error was 0.41 eV (46% of the mean size) in rev-vdW-DF2, 0.50 (55%) in r²SCAN+rVV10, 0.35 (39%) in optB88-vdW and 0.16 (18%) in RPBE. On average rev-vdW-DF2 put the 7 from the gas 0.56 eV (77%) too low, the 5 splittings on the surface 0.29 eV (31%) too low and the 3 recombinations 0.28 eV (22%) too high. In rev-vdW-DF2, 29 differences between them of over 0.2 eV (0.87 on average) were 58% off, and 86% had the right sign. So rev-vdW-DF2 missed our pass mark (0.2 eV and 25%, with differences under 50% off and 85% right in sign). RPBE met it. Trends between faces are barely tested. No measured case had a halogen, a precursor or a large ligand, or was on Mo or a silicide.", "In all 26 whole reactions that were checked against tabulated enthalpies (of metal halides, carbonyls and RuO₄), all four methods put the way from the gaseous precursor to the film too far uphill, by a mean 1.6 to 1.9 eV a molecule (47% to 57% of the mean size). Their spread doesn't show this error, and how it's shared among the steps is unknown.", "That check is of clean faces. Among spectators only two values were checked, water's binding among O on Ru and CO's barrier to burning among O on Rh (with 0.44 of a layer, against the measured 0.5), and the mean absolute error was 0.18 eV (20% of the mean size) in rev-vdW-DF2, 0.33 (37%) in r²SCAN+rVV10, 0.18 (21%) in optB88-vdW and 0.27 (30%) in RPBE. These are too few for a pass.", "A lower arrangement may exist. A fragment that is no step's reactant has seldom had such a start.", "Of 161 random states and tops on covered faces, a search twice as long from another seed found one lower by over 0.1 eV for 29 (18%), by 1.12 eV at most, and only a higher one for 25. It found one for 1 of the 2 that had none.", "In 14 random cases with no spin in the narrower cells, VASP's r²SCAN+rVV10 gave the saddles' heights over their two ends within 0.008 eV of this program's on average (1.0% of their mean size), and 0.04 eV at worst."], "outcome": "The top is a saddle that was converged on DFT's forces, with a negative curvature along its mode. DFT relaxations from its two sides gave the structures before and after it. Those could stop at 0.05 eV/Å, so either may be a shelf and no true minimum. It's the highest point of a path of several stages, not all of which DFT followed.", "top_above_the_reactants_eV": {"covered": {"rev-vdW-DF2": 1.74, "r²SCAN+rVV10": 1.81, "optB88-vdW": 1.7, "RPBE": 1.88, "range": "0.18 eV, 10% of their mean size (0.11 eV without RPBE)"}}, "top_above_the_free_molecule_eV": {"covered": {"rev-vdW-DF2": -1.06, "r²SCAN+rVV10": -1.49, "optB88-vdW": -1.07, "RPBE": 2.02, "range": "3.51 eV, 249% of their mean size (0.43 eV without RPBE)", "signs": "differ, but only by RPBE's"}}, "entrance": "PET-MAD pressed the molecule through the layer onto the slab and lifted it off in several ways, and DFT relaxed only the highest point of the lowest one or two, with the height of its centre held and springs that keep its bonds from stretching far, which can raise it. A point whose layer then moved by over 0.8 Å is passed over, so the easiest way in may be lower. It lay 3.5 Å from the slab, and at -0.27 eV against the free molecule in rev-vdW-DF2. So no clear barrier over the gas was seen, but the potential may hide one further in.", "rates": {"about": "By transition-state theory, at kT/h over the highest in free energy of the top and the two sides, with no tunnelling, diffusion or count of equivalent paths. Where two fragments meet, a constant is per site, and is to be multiplied by both coverages. The adsorbate's atoms vibrate harmonically on a rigid slab, with imaginary modes and those under 50 cm⁻¹ raised to that, which understates the entropy of what is loosely bound. They leave out the layer's own vibrations and the entropy of its arrangements. The products apart have no energy here, so no rise to them is counted.", "°C": [200, 300, 400], "forward": {"rev-vdW-DF2_zero_point_change_to_the_top_eV": -0.13, "rev-vdW-DF2_prefactor_over_the_top_at_300_°C_per_s": "9.6e+12", "log10_rate_constant_per_s": {"rev-vdW-DF2": [-4.2, -1.2, 1.0], "r²SCAN+rVV10": [-4.9, -1.7, 0.5], "optB88-vdW": [-3.7, -0.8, 1.3], "RPBE": [-5.7, -2.4, 0.0], "range": [2.0, 1.6, 1.3], "range_without_RPBE": [1.2, 0.9, 0.8]}}, "from_the_gas": {"about": "Of an ideal gas that is trapped at every collision, and then either leaves or takes this step, on 15 sites a nm². It assumes a free way to where the path begins, which may be a ready hole in the layer, so the real chance may be orders of magnitude lower.", "collisions_per_site_and_s_at_10_Pa": [4700.0, 4300.0, 4000.0], "log10_chance_per_collision_if_the_way_in_is_free": {"rev-vdW-DF2": [0.0, 0.0, 0.0], "r²SCAN+rVV10": [0.0, 0.0, 0.0], "optB88-vdW": [0.0, 0.0, 0.0], "RPBE": [-26.5, -22.8, -20.2], "range": [26.5, 22.8, 20.2], "range_without_RPBE": [0.0, 0.0, 0.0]}}}, "in_rev-vdW-DF2": {"apart": {"Ru(EtCp)(dmpd)*": "Ru to 3 Ru; C to 1 Ru (×3); C to 2 Ru; Ru to a spectator's H (×2)"}, "along_the_path": {"before": {"eV_against_the_top_on_the_structures_mesh": -0.09, "parting_Ru1–C30_Å": 2.16, "bonded": "Ru to 3 Ru; C to 1 Ru (×5); Ru to a spectator's H"}, "top": {"eV_against_the_top_on_the_structures_mesh": 0.0, "parting_Ru1–C30_Å": 2.6, "bonded": "Ru to 3 Ru; C to 1 Ru (×5); Ru to a spectator's H (×2)"}, "after": {"eV_against_the_top_on_the_structures_mesh": -0.37, "parting_Ru1–C30_Å": 3.81, "bonded": "Ru to 3 Ru; C to 1 Ru (×6); Ru to a spectator's H (×2)"}}, "at_the_top": {"bonds_to_the_slab_Å": {"Ru1–Ru(s)": [2.45, 2.64, 2.91], "C2–Ru(s)": [2.23], "C5–Ru(s)": [2.17], "C10–Ru(s)": [2.36], "C12–Ru(s)": [2.23], "C32–Ru(s)": [2.28]}, "own_bonds_Å": {"C2–C5": 1.42, "C5–C6": 1.51, "C5–C10": 1.46, "C10–C12": 1.45, "Ru1–C13": 2.12, "C12–C13": 1.48, "C12–C16": 1.52, "C20–C24": 1.52, "C24–C27": 1.5, "C27–C28": 1.42, "C28–C30": 1.41, "C30–C32": 1.47, "C27–C34": 1.41, "C32–C34": 1.45}, "bader_charge_e": -0.24, "bader_charges_e": {"Ru1": 0.35, "C2": -0.15, "C5": -0.08, "C6": 0.03, "C10": -0.13, "C12": -0.08, "C13": -0.13, "C16": 0.02, "C20": 0.02, "C24": 0.05, "C27": -0.02, "C28": -0.03, "C30": -0.13, "C32": -0.14, "C34": -0.1}, "work_function_eV": {"the_layer_alone": 5.53, "with_it": 4.26}, "wavenumbers_cm-1": "95i 56 65 75 77 84 106 124 131 152 175 180 181 194 198 204 217 231 238 256 257 305 316 338 372 404 419 431 501 530 573 586 591 602 672 688 706 720 726 755 780 800 837 843 872 897 898 943 959 969 973 975 982 989 998 1011 1022 1041 1046 1057 1162 1177 1195 1223 1241 1245 1287 1299 1337 1345 1348 1350 1354 1370 1393 1407 1414 1417 1423 1426 1429 1431 1441 1467 1476 2748 2867 2902 2905 2907 2910 2920 2971 2972 2983 2998 3001 3004 3009 3021 3028 3037 3046 3104 3118", "to_the_nearest_spectators_Å": ["Ru1–H(l) 1.67", "Ru1–H(l) 1.99", "H25–H(l) 2.07"]}}, "notes": ["On the clean face, the Ru–C distance is already 2.60 Å in the minimum before the saddle, which is past what counts as a bond. ", "Where a top lies below the reactants or the products, the barrier is only the rise to the higher of those.", "In RPBE the reactant lies above the free molecule at this structure, so barriers and rates from that state mean little there."], "run_times": ["a search for a fragment's layers with the learned potential PET-MAD (140 atoms): 1,670 s on 16 vCPUs (AMD EPYC).", "anneals by molecular dynamics, and relaxations with a learned potential, and not DFT (120 atoms): 63 s on one shared H100.", "relaxations with a learned potential, and not DFT (120 atoms): 1 s on one shared H100.", "rev-vdW-DF2 relaxation of a slab in our DFT code, 4 runs (120 atoms): 158 to 213 s each on 16 vCPUs (AMD EPYC).", "rev-vdW-DF2 single point on a slab in our DFT code, with a search for lower electronic states, 4 runs (120 to 155 atoms): 68 to 865 s each on 16 vCPUs (AMD EPYC, Intel Xeon).", "a search for a fragment's poses with the learned potential PET-MAD (135 atoms): 2,777 s on 16 vCPUs (AMD EPYC).", "a search for a step's saddles with the learned potential PET-MAD, 3 runs (135 to 155 atoms): 2,717 to 6,830 s each on 16 vCPUs (AMD EPYC, Intel Xeon).", "a search for a fragment's poses among spectators with the learned potential PET-MAD (155 atoms): 1,692 s on 16 vCPUs (AMD EPYC).", "rev-vdW-DF2 search for a saddle and its ends in our DFT code, with the learned potential PET-MAD choosing the steps, 2 runs (155 atoms): 3,918 to 6,218 s each on 16 vCPUs (AMD EPYC, Intel Xeon).", "r²SCAN+rVV10 single point on a slab in our DFT code, with a search for lower electronic states, 2 runs (120 to 155 atoms): 300 to 395 s each on 16 vCPUs (AMD EPYC).", "optB88-vdW single point on a slab in our DFT code, with a search for lower electronic states, 2 runs (120 to 155 atoms): 85 to 87 s each on 16 vCPUs (AMD EPYC).", "RPBE single point on a slab in our DFT code, with a search for lower electronic states, 2 runs (120 to 155 atoms): 63 to 96 s each on 16 vCPUs (AMD EPYC, Intel Xeon).", "rev-vdW-DF2 force constants of an adsorbate by finite differences in our DFT code, 6 runs (155 atoms): 1,453 to 5,084 s each on 16 vCPUs (Intel Xeon)."]}